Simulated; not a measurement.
{"formula": "WSi2", "space_group": "I4/mmm", "property": "relaxed structure and ground state", "method": {"name": "rVV10", "program": "VASP 6.6.1", "in_general": "The crystal is relaxed with density functional theory in VASP, a plane-wave PAW code, using rVV10, a nonlocal van der Waals functional, with spin. DFT starts from a learned potential's guess (PET-MAD or PET-OMat) where that lies near the starting structure, and from the starting structure too where the guess goes far. A few collinear magnetic orders are tried wherever a moment survives, and the relaxation keeps the starting symmetry unless such an order lowers it. All this is at 0 K, for perfectly ordered crystals, without zero-point energy, spin–orbit coupling or a Hubbard U. VASP gives the energies, forces and stresses, and our own optimiser moves the atoms and the cell, with the stress corrected for the finite cutoff."}, "values": {"volume_Å3_per_atom": 13.86, "density_g_per_cm3": 9.58, "formation_energy_eV_per_atom": -0.188, "band_gap_eV": 0.0, "magnetic_order": "none"}, "structure": {"cell": {"a": 3.244, "c": 7.907}, "sites": [["W", "2a", 0, 0, 0], ["Si", "4e", 0, 0, 0.3344]], "relaxed_in": "rVV10", "starting_structure": "a measured one from the Crystallography Open Database", "before_relaxation": {"space_group": "I4/mmm", "cell": {"a": 3.214, "c": 7.83}, "sites": [["W", "2a", 0, 0, 0], ["Si", "4e", 0, 0, 0.3347]]}}, "measured": ["Measured at an unlisted temperature: a = 3.214 Å and c = 7.830 Å (Materials Research Society Symposia Proceedings 646 N4.3.1, 2001; COD 1532195). The relaxed volume is 2.9% larger. In the measured cell, the relaxed fractional coordinates put every atom within 0.01 Å of its measured place."], "notes_on_the_results": {"notes": ["Relaxed WSi₂: space group I4/mmm, 3 atoms in the primitive cell, 13.86 Å³ per atom, 9.58 g/cm³", "Neighbours: W has 10 Si at 2.64 Å and 4 W at 3.24 Å. Si has 5 Si (1 at 2.62 and 4 at 2.65 Å) and 5 W at 2.64 Å.", "Formation energy: −0.188 eV per atom, from bcc W (space group Im-3m) and Si (space group Fd-3m).", "Magnetism: no moments. No lower state came from starting with parallel spins.", "Band gap (rVV10): none, so it is a metal. Its electrons could fill whole bands, but these overlap the next by at least 1.22 eV. The density of states at the Fermi level, averaged over about 0.1 eV, is 0.08 per eV per atom."]}, "run_times": {"this_calculation": ["VASP, rVV10 single point, 3 runs (3 atoms, light settings): from 11 s (576 k-points) to 18 s (576 k-points, spin-polarised) on 16 vCPUs (Intel Xeon), summing to 43 s.", "The learned potential PET-OMat, finite-difference Hessian to precondition DFT's relaxation, 2 runs (3 atoms): 12 to 13 s each on 4 vCPUs (AMD EPYC).", "VASP, rVV10 relaxation, 2 runs (3 atoms, 3 steps): 38 s (512 k-points) and 1.7 min (3,087 k-points) on 16 vCPUs.", "VASP, rVV10 single point with band energies (3 atoms, 1,125 k-points, bands at 284 k-points): 29 s on 16 vCPUs (Intel Xeon).", "Together these used 58 vCPU-minutes."]}}